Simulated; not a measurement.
{"formula": "Mg10Si3O14F4", "space_group": "Pnnm", "property": "phonon spectrum", "method": {"name": "harmonic phonons by finite displacements in r²SCAN", "program": "The DFT code for the forces and phonopy 4.13 for the interpolation, with our own scripts for the force constants and sums", "known_error": "In our tests of r²SCAN on insulators without moments, the highest optical frequency at Γ, without any longitudinal shift, was typically 1.3% from the measured one (91 crystals) and the entropy at 298 K 1.2% (62), with nine in ten within about 6 and 4%, but one soft polar mode was 30% too low."}, "notes": ["The force constants are from frozen waves at 12 distinct wavevectors, on a superlattice that is at least 17 Å across.", "The LO–TO splitting is from Born charges and ε∞ found by perturbation theory with r²SCAN.", "The optical frequencies at Γ are without the shift of the longitudinal modes.", "The sums over the modes are given whether or not the crystal survives to each temperature, and leave out anharmonicity and thermal expansion.", "An instability between the calculated wavevectors could be missed, as could a weak one to a uniform strain.", "The Debye temperature is that of a Debye spectrum with the same mean frequency, and can lie far from the usual one, which rests on the sound waves.", "The dispersion's lines are in the reciprocal axes of the conventional cell, and run from Γ up to the wave that doubles the primitive cell. A point with * is interpolated, which is least sure for the lowest branches, and can make a real mode imaginary. At ζ = 0 the longitudinal modes have their shift for that direction. Only the lowest and the highest modes are listed, and … stands for the rest.", "Wavevectors q are in the reciprocal axes of the conventional cell.", "The remaining notes are on the crystal's structure and ground state.", "The measured crystal that matches it was made under high pressure, and may be only metastable at normal pressure.", "The gap in r²SCAN is typically 20 to 30% too narrow, by our tests."], "values": {"has_imaginary_modes": false, "highest_frequency_cm-1": 1016, "optical_frequencies_at_gamma_cm-1": [109, 117, 125, 127, 162, 169, 178, 187, 189, 190, 191, 196, 196, 197, 198, 198, 199, 202, 211, 221, 222, 223, 224, 225, 236, 237, 240, 244, 245, 247, 251, 256, 256, 257, 258, 258, 261, 263, 267, 276, 279, 281, 285, 286, 286, 289, 292, 293, 300, 306, 312, 314, 316, 316, 335, 337, 338, 339, 346, 348, 350, 352, 353, 355, 356, 357, 360, 362, 366, 368, 368, 370, 373, 377, 378, 380, 384, 385, 386, 388, 392, 398, 400, 400, 401, 402, 406, 406, 409, 416, 416, 418, 420, 423, 426, 427, 431, 432, 432, 433, 438, 440, 440, 441, 446, 446, 446, 454, 456, 458, 461, 462, 466, 467, 467, 468, 478, 479, 481, 483, 488, 489, 496, 496, 501, 502, 504, 504, 508, 509, 512, 514, 521, 522, 528, 535, 543, 552, 553, 556, 558, 559, 559, 560, 577, 578, 580, 580, 581, 586, 610, 611, 611, 612, 613, 617, 621, 621, 636, 645, 646, 689, 692, 692, 695, 703, 747, 832, 836, 843, 845, 853, 856, 859, 863, 867, 891, 903, 903, 942, 954, 965, 980], "highest_longitudinal_frequency_at_gamma_cm-1": 1005, "frequencies_at_zone_boundary_cm-1": {"q = (0, 1/2, 0)": [61, 61, 63, 63, 108, 108, 162, 162, 164, 164, 178, 178, 188, 188, 190, 190, 201, 201, 206, 206, 207, 207, 214, 214, 224, 224, 231, 231, 243, 243, 250, 250, 250, 250, 256, 256, 259, 259, 266, 266, 267, 267, 271, 271, 284, 284, 290, 290, 291, 291, 301, 301, 313, 313, 317, 317, 321, 321, 334, 334, 341, 341, 354, 354, 354, 354, 356, 356, 360, 360, 360, 360, 369, 369, 374, 374, 376, 376, 380, 380, 384, 384, 386, 386, 392, 392, 403, 403, 408, 408, 413, 413, 419, 419, 420, 420, 422, 422, 426, 426, 433, 433, 442, 442, 446, 446, 446, 446, 449, 449, 458, 458, 462, 462, 465, 465, 470, 470, 477, 477, 484, 484, 485, 485, 490, 490, 497, 497, 507, 507, 511, 511, 515, 515, 517, 517, 528, 528, 545, 545, 552, 552, 558, 558, 558, 558, 564, 564, 577, 577, 592, 592, 605, 605, 611, 611, 612, 612, 613, 613, 634, 634, 648, 648, 692, 692, 692, 692, 761, 761, 834, 834, 845, 845, 855, 855, 860, 860, 898, 898, 901, 901, 959, 959, 978, 978], "q = (0, 0, 1/2)": [98, 98, 105, 105, 138, 138, 151, 151, 153, 153, 162, 162, 173, 173, 193, 193, 200, 200, 201, 201, 214, 214, 220, 220, 227, 227, 227, 227, 243, 243, 246, 246, 250, 250, 258, 258, 260, 260, 264, 264, 274, 274, 274, 274, 278, 278, 294, 294, 297, 297, 299, 299, 310, 310, 325, 325, 327, 327, 328, 328, 331, 331, 344, 344, 352, 352, 355, 355, 364, 364, 368, 368, 371, 371, 375, 375, 379, 379, 382, 382, 385, 385, 387, 387, 392, 392, 402, 402, 403, 403, 405, 405, 416, 416, 426, 426, 428, 428, 428, 428, 432, 432, 437, 437, 441, 441, 445, 445, 452, 452, 452, 452, 457, 457, 468, 468, 470, 470, 477, 477, 481, 481, 484, 484, 489, 489, 492, 492, 503, 503, 505, 505, 519, 519, 525, 525, 534, 534, 543, 543, 545, 545, 558, 558, 567, 567, 575, 575, 576, 576, 593, 593, 604, 604, 613, 613, 614, 614, 619, 619, 623, 623, 639, 639, 693, 693, 709, 709, 752, 752, 834, 834, 841, 841, 844, 844, 868, 868, 880, 880, 939, 939, 946, 946, 972, 972], "q = (0, 1/2, 1/2)": [105, 105, 111, 111, 120, 120, 129, 129, 173, 173, 178, 178, 191, 191, 194, 194, 198, 198, 199, 199, 209, 209, 212, 212, 218, 218, 231, 231, 234, 234, 239, 239, 248, 248, 255, 255, 262, 262, 265, 265, 273, 273, 279, 279, 281, 281, 284, 284, 308, 308, 308, 308, 314, 314, 323, 323, 330, 330, 331, 331, 339, 339, 340, 340, 347, 347, 356, 356, 356, 356, 363, 363, 374, 374, 377, 377, 379, 379, 381, 381, 383, 383, 390, 390, 392, 392, 399, 399, 403, 403, 407, 407, 409, 409, 420, 420, 427, 427, 427, 427, 437, 437, 441, 441, 442, 442, 447, 447, 447, 447, 450, 450, 453, 453, 465, 465, 472, 472, 479, 479, 481, 481, 486, 486, 492, 492, 502, 502, 502, 502, 514, 514, 519, 519, 521, 521, 534, 534, 542, 542, 543, 543, 560, 560, 562, 562, 568, 568, 583, 583, 593, 593, 599, 599, 612, 612, 612, 612, 618, 618, 635, 635, 637, 637, 693, 693, 698, 698, 764, 764, 834, 834, 841, 841, 847, 847, 864, 864, 880, 880, 927, 927, 961, 961, 968, 968], "q = (1/2, 1/2, 0)": [149, 149, 155, 155, 167, 167, 172, 172, 178, 178, 179, 179, 189, 189, 194, 194, 198, 198, 210, 210, 215, 215, 218, 218, 222, 222, 223, 223, 237, 237, 237, 237, 239, 239, 242, 242, 250, 250, 263, 263, 275, 275, 277, 277, 277, 277, 286, 286, 295, 295, 296, 296, 297, 297, 312, 312, 319, 319, 329, 329, 334, 334, 341, 341, 344, 344, 348, 348, 358, 358, 359, 359, 365, 365, 365, 365, 375, 375, 381, 381, 394, 394, 395, 395, 396, 396, 398, 398, 406, 406, 407, 407, 408, 408, 410, 410, 420, 420, 423, 423, 431, 431, 438, 438, 440, 440, 441, 441, 448, 448, 451, 451, 460, 460, 462, 462, 470, 470, 473, 473, 476, 476, 492, 492, 494, 494, 495, 495, 500, 500, 509, 509, 512, 512, 537, 537, 539, 539, 543, 543, 550, 550, 567, 567, 569, 569, 573, 573, 583, 583, 590, 590, 596, 596, 605, 605, 616, 616, 622, 622, 628, 628, 660, 660, 697, 697, 706, 706, 740, 740, 831, 831, 842, 842, 863, 863, 863, 863, 867, 867, 867, 867, 955, 955, 1014, 1014], "q = (1/2, 0, 0)": [153, 153, 155, 155, 160, 160, 169, 169, 178, 178, 179, 179, 191, 191, 199, 199, 202, 202, 204, 204, 215, 215, 216, 216, 225, 225, 232, 232, 233, 233, 234, 234, 242, 242, 245, 245, 253, 253, 256, 256, 266, 266, 268, 268, 280, 280, 286, 286, 293, 293, 297, 297, 306, 306, 321, 321, 322, 322, 323, 323, 338, 338, 340, 340, 342, 342, 346, 346, 356, 356, 359, 359, 366, 366, 370, 370, 373, 373, 383, 383, 385, 385, 388, 388, 400, 400, 401, 401, 401, 401, 409, 409, 411, 411, 413, 413, 421, 421, 427, 427, 428, 428, 436, 436, 441, 441, 446, 446, 448, 448, 455, 455, 459, 459, 460, 460, 463, 463, 474, 474, 474, 474, 485, 485, 492, 492, 495, 495, 502, 502, 515, 515, 516, 516, 534, 534, 541, 541, 542, 542, 551, 551, 559, 559, 573, 573, 577, 577, 587, 587, 590, 590, 598, 598, 604, 604, 616, 616, 621, 621, 626, 626, 660, 660, 697, 697, 706, 706, 739, 739, 831, 831, 843, 843, 859, 859, 863, 863, 867, 867, 870, 870, 955, 955, 1014, 1014], "q = (1/2, 1/2, 1/2)": [157, 157, 167, 167, 174, 174, 180, 180, 183, 183, 185, 185, 187, 187, 192, 192, 193, 193, 202, 202, 203, 203, 217, 217, 221, 221, 229, 229, 234, 234, 239, 239, 247, 247, 254, 254, 255, 255, 261, 261, 267, 267, 272, 272, 283, 283, 285, 285, 298, 298, 298, 298, 311, 311, 314, 314, 325, 325, 329, 329, 334, 334, 337, 337, 345, 345, 345, 345, 352, 352, 362, 362, 365, 365, 369, 369, 373, 373, 378, 378, 382, 382, 388, 388, 395, 395, 401, 401, 402, 402, 405, 405, 409, 409, 410, 410, 414, 414, 420, 420, 424, 424, 438, 438, 439, 439, 446, 446, 448, 448, 450, 450, 457, 457, 464, 464, 465, 465, 468, 468, 477, 477, 484, 484, 490, 490, 499, 499, 499, 499, 512, 512, 518, 518, 537, 537, 538, 538, 545, 545, 550, 550, 566, 566, 566, 566, 583, 583, 589, 589, 593, 593, 603, 603, 617, 617, 621, 621, 623, 623, 628, 628, 662, 662, 693, 693, 697, 697, 719, 719, 833, 833, 840, 840, 852, 852, 862, 862, 877, 877, 880, 880, 954, 954, 1011, 1011], "q = (1/2, 0, 1/2)": [157, 157, 162, 162, 172, 172, 175, 175, 185, 185, 186, 186, 189, 189, 193, 193, 194, 194, 204, 204, 209, 209, 223, 223, 223, 223, 229, 229, 231, 231, 240, 240, 246, 246, 248, 248, 254, 254, 263, 263, 265, 265, 267, 267, 282, 282, 285, 285, 292, 292, 295, 295, 307, 307, 322, 322, 324, 324, 328, 328, 340, 340, 342, 342, 346, 346, 352, 352, 353, 353, 357, 357, 360, 360, 372, 372, 375, 375, 376, 376, 379, 379, 384, 384, 398, 398, 400, 400, 402, 402, 406, 406, 409, 409, 410, 410, 413, 413, 417, 417, 426, 426, 436, 436, 444, 444, 447, 447, 448, 448, 452, 452, 453, 453, 463, 463, 465, 465, 470, 470, 472, 472, 486, 486, 493, 493, 496, 496, 502, 502, 510, 510, 519, 519, 525, 525, 540, 540, 547, 547, 557, 557, 567, 567, 571, 571, 574, 574, 590, 590, 591, 591, 604, 604, 619, 619, 623, 623, 624, 624, 630, 630, 659, 659, 693, 693, 697, 697, 718, 718, 834, 834, 840, 840, 855, 855, 859, 859, 876, 876, 880, 880, 954, 954, 1011, 1011]}, "dispersion_cm-1": {"(ζ, 0, 0)": {"ζ = 0": [0, 0, 0, 109, 117, 125, 127, 162, 170, 177, 187, 189, 190, 191, 195, 197, 198, "…", 903, 942, 965, 980, 1005], "ζ = 1/4": [84, 88, 132, 137, 140, 146, 160, 171, 177, 182, 184, 186, 188, 189, 192, "…", 889, 946, 960, 999, 1013], "ζ = 1/2": [153, 153, 155, 155, 160, 160, 169, 169, 178, 178, 179, 179, 191, 191, 199, 199, 202, 202, 204, 204, 215, 215, 216, 216, 225, 225, 232, 232, 233, 233, "…", 863, 863, 867, 867, 870, 870, 955, 955, 1014, 1014]}, "(0, ζ, 0)": {"ζ = 0": [0, 0, 0, 109, 117, 125, 127, 162, 169, 180, 187, 189, 190, 191, 195, 196, 197, "…", 903, 954, 965, 976, 980], "ζ = 1/4*": [31, 32, 55, 89, 93, 144, 146, 154, 164, 175, 179, 184, 188, 191, 192, "…", 902, 955, 963, 977, 979], "ζ = 1/2": [61, 61, 63, 63, 108, 108, 162, 162, 164, 164, 178, 178, 188, 188, 190, 190, 201, 201, 206, 206, 207, 207, 214, 214, 224, 224, 231, 231, 243, 243, "…", 860, 860, 898, 898, 901, 901, 959, 959, 978, 978]}, "(0, 0, ζ)": {"ζ = 0": [0, 0, 0, 109, 117, 125, 127, 162, 169, 177, 187, 189, 190, 191, 195, 196, 197, "…", 942, 950, 954, 965, 980], "ζ = 1/4*": [51, 53, 87, 119, 128, 134, 138, 147, 150, 155, 176, 176, 189, 192, 194, "…", 943, 948, 951, 967, 977], "ζ = 1/2": [98, 98, 105, 105, 138, 138, 151, 151, 153, 153, 162, 162, 173, 173, 193, 193, 200, 200, 201, 201, 214, 214, 220, 220, 227, 227, 227, 227, 243, 243, "…", 868, 868, 880, 880, 939, 939, 946, 946, 972, 972]}}, "density_of_states": {"bin_width_cm-1": 100, "percent_of_modes": [1, 9, 18, 19, 22, 13, 7, 2, 6, 2, 1]}, "mean_frequency_cm-1": 438, "mean_frequency_by_element_cm-1": {"Mg": 353, "Si": 550, "O": 504, "F": 336}, "debye_temperature_of_the_mean_frequency_K": 840, "widest_gap_cm-1": 49, "branch_groups": [{"branches": 170, "range_cm-1": [0, 782], "kinetic_energy_percent": {"O": 43, "Mg": 35, "F": 14}}, {"branches": 16, "range_cm-1": [831, 1016], "kinetic_energy_percent": {"O": 68, "Si": 30}}], "zero_point_energy_meV_per_atom": 81.4, "vibrational_free_energy_meV_per_atom": {"50 K": 81, "100 K": 81, "200 K": 76, "298 K": 66, "600 K": -1, "1000 K": -142}, "vibrational_entropy_J_per_K_mol_atoms": {"50 K": 0.2, "100 K": 1.8, "200 K": 7.5, "298 K": 13.5, "600 K": 27.7, "1000 K": 39.6}, "isochoric_heat_capacity_J_per_K_mol_atoms": {"50 K": 0.8, "100 K": 4.5, "200 K": 12.6, "298 K": 17.3, "600 K": 22.5, "1000 K": 24.0}, "isochoric_specific_heat_at_298_K_J_per_g_K": 0.856, "mean_on_site_force_constant_N_per_m": {"Mg": 201, "Si": 621, "O": 276, "F": 149}, "rms_displacement_along_one_axis_at_298_K_Å": {"Mg": 0.068, "Si": 0.055, "O": 0.066, "F": 0.082}, "rms_displacement_along_one_axis_at_0_K_Å": {"Mg": 0.048, "Si": 0.039, "O": 0.05, "F": 0.057}, "rms_displacement_by_axis_at_298_K_Å": {"Mg": {"a": 0.066, "b": 0.069, "c": 0.068}, "Si": {"a": 0.058, "b": 0.054, "c": 0.052}, "O": {"a": 0.066, "b": 0.066, "c": 0.065}, "F": {"a": 0.08, "b": 0.085, "c": 0.081}}}, "structure": {"cell": {"a": 5.031, "b": 13.944, "c": 8.629}, "sites": [["Mg", "4e", 0, 0, 0.3464], ["Mg", "4f", 0, 0.5, 0.3166], ["Mg", "4g", 0.3356, 0.1707, 0], ["Mg", "8h", 0.1519, 0.8244, 0.1797], ["Si", "2a", 0, 0, 0], ["Si", "4g", 0.0087, 0.3757, 0], ["O", "4g", 0.0074, 0.2563, 0], ["O", "4g", 0.2873, 0.5796, 0], ["O", "4g", 0.3076, 0.9192, 0], ["O", "8h", 0.1461, 0.0732, 0.1458], ["O", "8h", 0.1711, 0.4097, 0.1585], ["F", "8h", 0.0073, 0.2575, 0.3352]], "relaxed_in": "r²SCAN", "starting_structure": "a measured one from the Crystallography Open Database"}, "ground_state": {"method": "r²SCAN", "program": "dft", "energy_above_hull_meV_per_atom": 36, "magnetic_order": "none"}, "notes_on_the_results": {"notes": ["The zone's boundary is listed only where a wave doubles the cell. The softest mode there has 39% of its kinetic energy on Mg, 36% on O, 14% on Si and 12% on F, and moves the atoms mostly along a."]}, "run_times": {"this_property": ["r²SCAN single point, 335 runs: from 19 s (62 atoms, 32 k-points) to 5.5 min (248 atoms, 8 k-points) on 16 vCPUs (Intel Xeon), summing to 8.7 h.", "r²SCAN DFPT permittivity and Born charges with their ground state (62 atoms, 16 k-points, further k-points of its own for the field's response): 38 s on 16 vCPUs (Intel Xeon).", "phonopy, phonon spectrum and thermal properties from given force constants (62 atoms): 22 s on 4 vCPUs (AMD EPYC).", "phonopy, phonon density of states from given force constants (62 atoms): 10 s on 4 vCPUs (AMD EPYC).", "phonopy, phonon dispersion from given force constants (62 atoms): 6 s on 4 vCPUs (AMD EPYC).", "Together these used 140 vCPU-hours."]}}